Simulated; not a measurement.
{"material": "Fd-3m YNi₂(111) on R-3c Ti₂O₃(0001)", "family": "joints between two conductors", "design": {"substrate": "Ti2O3", "film": "YNi2", "fit": 1}, "method": "One abrupt interface between two stoichiometric slabs in vacuum, at 0 K, with the film strained to the substrate. Indices are on the axes of each space group's standard setting. Each crystal was relaxed beforehand in r²SCAN+rVV10 in VASP. The learned potential PET-MAD ranked its faces and endings, and with D3 chose the arrangement, and but for magnetic metals and some other magnets set the film's thinning and inner displacements and each slab's far face, which DFT holds as they are. r²SCAN+rVV10 in our DFT code (PAW, 480 eV, dipole correction) relaxed up to 6 Å on each side of the interface, and the same atoms of each slab alone, for up to three pairs of endings. The values are those of the pair with the highest work of separation less the cost of its two cuts, which is the potential's less what the bare slabs gain in DFT.", "check_against_measurements": {"summary": "The works were compared with published values for 30 pairs. The 6 pairs of solid elements, whose values rest on estimated surface energies, were 0.27 J/m² off (root mean square), but the 24 of a metal on a carbide, nitride or boride, mostly measured as liquid drops and then raised by 28% (the median by which the solid metals' calculated surface energies exceed their liquids' measured surface tensions), were 1.3 J/m² too high on average, and their differences hardly beat predicting none (1.15 against 1.26 J/m²). The work functions of 41 faces, nearly all of elements, were 0.31 eV off, and 0.11 eV too low on average. Works between other compounds, and the distance, are unchecked. About a fifth of the library was added after this comparison: most of its magnets, ordered alloys and semimetals, every crystal of over 24 atoms, and those with Pr, Nd or a noble gas.", "properties": {"work of separation": {"bar": "missed, with an error in a change of 1.18 J/m², against a bar of 0.45 and 1.44 for predicting no change", "least_change_taken_as_resolved": "1.45 J/m²"}, "contact potential": {"bar": "missed, with an error in a change of 0.41 eV, against a bar of 0.30 and 0.82 for predicting no change", "least_change_taken_as_resolved": "0.45 eV"}}}, "warnings": ["Nothing tests how far the two crystals would react in time, or whether this interface could be grown. Other faces, endings or oxygen contents can give very different values."], "substrate": {"formula": "Ti2O3", "space_group": "R-3c", "lattice_lengths_A": [5.09, 5.09, 13.769], "face": "(0001)", "cells_in_the_ending": 1, "outer_planes_before_relaxing": "Ti, O₃ at 1.0 Å, Ti at 2.0 Å, Ti at 2.3 Å", "on_the_relaxed_bare_face": "each element's outermost atom lies at a depth of 0.0 Å for Ti and 0.5 Å for O", "bare_work_function_eV": 3.51}, "film": {"formula": "YNi2", "space_group": "Fd-3m", "lattice_lengths_A": [7.101, 7.101, 7.101], "face": "(111)", "cells_in_the_ending": 1, "outer_planes_before_relaxing": "Y, Ni at 0.5 Å, Y at 1.0 Å, Ni₃ at 2.6 Å", "on_the_relaxed_bare_face": "each element's outermost atom lies at a depth of 0.0 Å for Y and 0.8 Å for Ni", "note": "The lattice lengths are the unstrained crystal's, and the bare levels the strained film's.", "bare_work_function_eV": 3.34}, "fit": "1 cell of YNi₂(111) on 1 of Ti₂O₃(0001), with [1-10] along [1-210], in 22.4 Å² and 48 atoms; the film is strained by +1.4% and +1.4% in the plane and −0.9% along its normal", "values": {"work_of_separation_J_per_m2": 3.46, "shortest_distance_across_A": 2.27, "contact_potential_eV": -0.17}, "standard_errors": {"work_of_separation_J_per_m2": 0.19, "contact_potential_eV": 0.31, "shortest_distance_across_A": 0.03}, "definitions": {"work_of_separation_J_per_m2": "The energy to part the interface into two relaxed slabs, with the film still strained.", "shortest_distance_across_A": "The shortest distance between an atom of the substrate and one of the film.", "contact_potential_eV": "The film's work function less the substrate's, on the bare faces that join.", "standard_errors": "Rough allowances for tied endings, a field in a slab, charge in r²SCAN's bands or a semimetal's gap on the k-mesh. They aren't statistical, and leave out the method's own error."}, "search": ["the learned potential PET-MAD, with D3's dispersion, relaxed 48 placings of 3 pairs of endings, and has a work of separation of 3.44 J/m² for this one", "Ti₂O₃ ends, before relaxing and in one cell of its face, in Ti, O₃ at 1.0 Å, Ti at 2.0 Å, Ti at 2.3 Å", "YNi₂ ends, before relaxing and in one cell of its face, in Y, Ni at 0.5 Å, Y at 1.0 Å, Ni₃ at 2.6 Å"], "other_endings": ["in the same DFT with YNi₂ ending in Y, Ni₃ at 1.5 Å, which ranks 0.42 J/m² behind: contact potential −0.79 eV and work of separation 3.08 J/m², with a bare work function of 2.72 eV for YNi₂ and Y–O nearest across (its joined cell's furthest atom, of Ti, moved 0.14 Å)", "in the same DFT with YNi₂ ending in Ni, Y at 0.5 Å, Ni₃ at 2.0 Å, which ranks 0.49 J/m² behind: contact potential +0.19 eV and work of separation 3.01 J/m², with a bare work function of 3.70 eV for YNi₂ and Ni–O nearest across (its joined cell's furthest atom, of Ni, moved 0.26 Å)", "another pair of endings ties with the first, in this ranking or in the potential's alone, so its values could have come first"], "bonding": "shortest distance across 2.27 Å (Ni–Ti, the film's atom first); contacts within 1.17 times their covalent radii and 0.7 Å of both atoms' shortest: Ni–Ti 4.5 per nm² at 2.27 Å, Y–O 13.4 per nm² at 2.40–2.41 Å", "structure": {"cell_A": [[5.09, 0.0, 0.0], [-2.545, 4.408, 0.0], [0.0, 0.0, 38.4]], "symbols": "Ti O O O Ti Ti O O O Ti Ti O O O Ti Ti O O O Ti Ti O O O Ti Ti O O O Ti Ni Ni Ni Y Ni Y Ni Ni Ni Y Ni Y Ni Ni Ni Y Ni Y", "substrate_atoms": 30, "positions_from_the_learned_potential_A": [[2.55, 1.47, 6.86], [-0.8, 1.52, 7.36], [1.63, 2.95, 7.36], [-0.83, 4.35, 7.36], [2.55, 4.4, 8.4], [0.0, 2.94, 8.54], [0.8, 1.44, 9.63], [0.9, 4.37, 9.64], [-1.7, 3.0, 9.64], [2.54, 1.47, 10.66], [2.54, 4.41, 10.93], [1.74, 0.08, 11.94], [4.15, 1.47, 11.94], [1.74, 2.86, 11.94], [-0.0, 2.94, 12.94], [2.54, 1.47, 13.25], [0.8, 4.33, 14.24], [-1.6, 2.94, 14.24], [0.8, 1.55, 14.24], [5.08, 0.0, 15.27], [0.0, 2.92, 15.5], [1.73, 2.96, 16.55], [1.65, 0.0, 16.55], [-0.79, 1.4, 16.59], [2.58, 1.49, 17.55], [-2.5, 4.34, 17.81], [3.35, 2.79, 18.93], [1.08, 1.37, 18.92], [3.43, 0.12, 18.9], [0.08, 2.9, 19.42], [1.35, 3.67, 31.53], [0.08, 1.48, 31.53], [-1.18, 3.67, 31.54], [2.63, 1.47, 30.51], [0.08, 0.0, 29.62], [0.08, 2.94, 29.19], [1.37, 0.75, 27.66], [2.63, 2.93, 27.66], [3.89, 0.75, 27.66], [0.06, 2.94, 26.09], [2.62, 1.47, 25.67], [0.08, 0.02, 25.22], [-1.24, 2.17, 23.62], [2.62, 0.01, 23.61], [1.37, 2.15, 23.62], [-2.47, 4.35, 22.18], [0.08, 2.91, 21.7], [2.63, 1.42, 20.74]], "relaxed_positions_A": [[2.55, 1.47, 6.86], [-0.8, 1.52, 7.36], [1.63, 2.95, 7.36], [-0.83, 4.35, 7.36], [2.55, 4.4, 8.4], [0.0, 2.94, 8.54], [0.8, 1.44, 9.63], [0.9, 4.37, 9.64], [-1.7, 3.0, 9.64], [2.54, 1.47, 10.66], [2.54, 4.41, 10.93], [1.74, 0.08, 11.94], [4.15, 1.47, 11.94], [1.74, 2.86, 11.94], [0.0, 2.94, 12.94], [2.54, 1.47, 13.25], [0.8, 4.33, 14.24], [-1.6, 2.94, 14.24], [0.8, 1.55, 14.24], [5.09, 0.0, 15.24], [-0.0, 2.94, 15.53], [1.74, 3.01, 16.54], [1.62, -0.0, 16.55], [-0.81, 1.4, 16.54], [2.55, 1.47, 17.53], [-2.55, 4.4, 17.82], [3.27, 2.83, 18.87], [1.0, 1.42, 18.86], [3.36, 0.15, 18.86], [-0.0, 2.94, 19.42], [1.26, 3.68, 31.55], [0.0, 1.5, 31.55], [-1.26, 3.68, 31.55], [2.55, 1.49, 30.52], [0.0, 0.02, 29.63], [0.0, 2.96, 29.2], [1.29, 0.76, 27.68], [2.55, 2.94, 27.68], [3.81, 0.76, 27.68], [0.0, 2.96, 26.1], [2.55, 1.48, 25.68], [0.0, 0.02, 25.21], [-1.31, 2.19, 23.62], [2.55, 0.05, 23.62], [1.31, 2.19, 23.62], [-2.54, 4.4, 22.18], [0.0, 2.94, 21.69], [2.55, 1.46, 20.71]], "largest_force_eV_per_A": 0.065}, "run_times": ["structure search with the learned potential PET-MAD and D3 (48 atoms): 158 s on 16 vCPUs (AMD EPYC).", "r²SCAN+rVV10 relaxation of a slab in our DFT code, 5 runs (18 to 48 atoms): 21 to 175 s each on 16 vCPUs (AMD EPYC, Intel Xeon).", "r²SCAN+rVV10 single point of a slab in our DFT code, 5 runs (18 to 48 atoms): 25 to 132 s each on 16 vCPUs (AMD EPYC, Intel Xeon).", "r²SCAN+rVV10 relaxation of a slab in our DFT code, 2 runs (30 to 48 atoms): 103 to 454 s each on 16 vCPUs (AMD EPYC, Intel Xeon).", "r²SCAN+rVV10 single point of a slab in our DFT code, 2 runs (30 to 48 atoms): 134 to 326 s each on 16 vCPUs (AMD EPYC)."]}